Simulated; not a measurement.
{"formula": "Ni3S2", "space_group": "R32", "property": "plasma frequency and Fermi velocity", "method": {"name": "r²SCAN", "program": "The DFT code and BoltzTraP2 26.3.1", "known_error": "In our tests on 28 metals, its plasma frequencies missed the measured ones by 13% in the median and were mostly too high, most of all in the magnets Fe and FeSn, at 1.7 and 2.6 times the measured."}, "notes": ["BoltzTraP2 interpolated the bands from 371 irreducible k-points. The sums over the Fermi surface are at 300 K, without spin–orbit coupling. The plasma frequency is Drude's, unscreened. All electrons are taken to have one mean free path λ, which isn't calculated. Correlations that make electrons heavier are left out."], "values": {"plasma_frequency_eV": 3.19, "rms_fermi_velocity_1e5_m_per_s": 3.54, "resistivity_times_mean_free_path_1e-16_ohm_m2": 18.2, "lowest_plasma_frequency_eV": 3.16, "highest_plasma_frequency_eV": 3.24, "resistivity_times_mean_free_path_along_best_axis_1e-16_ohm_m2": 17.7, "resistivity_times_mean_free_path_along_worst_axis_1e-16_ohm_m2": 18.5}, "structure": {"cell": {"a": 5.676, "c": 7.059}, "sites": [["Ni", "9d", 0.7449, 0, 0], ["S", "6c", 0, 0, 0.2455]], "relaxed_in": "r²SCAN", "starting_structure": "a measured one from the Crystallography Open Database"}, "ground_state": {"method": "r²SCAN", "program": "dft", "energy_above_hull_meV_per_atom": 0, "magnetic_order": "none"}, "notes_on_the_results": {"notes": ["The plasma frequency is 3.16 eV in the ab plane and 3.24 along c, with a root mean square of 3.19.", "The resistivity times λ is 18.5 × 10⁻¹⁶ Ω m² in the ab plane and 17.7 along c, with a harmonic mean of 18.2."]}, "run_times": {"this_property": ["r²SCAN single point with band energies, 3 runs (5 atoms, 686 k-points): from 7 s (bands at 125 k-points) to 13 s (bands at 371 k-points) on 4 vCPUs (AMD EPYC), summing to 32 s.", "BoltzTraP2, band interpolation and Boltzmann transport, 2 runs (5 atoms, 4 bands): 2 s (125 irreducible k-points) and 3 s (371 irreducible k-points) on 4 vCPUs (Intel Xeon).", "Together these used 2.5 vCPU-minutes."]}}